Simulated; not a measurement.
{"material": "amorphous SiO₂/largely crystalline HfO₂ with an oxide layer of 75% Sr and 25% Ti", "family": "dipole layers between amorphous silica and largely crystalline hafnia", "design": {"dopant": "Ti", "codopant": "Sr", "share": 75}, "added_cations_1e14_per_cm2": {"Sr": 5.44, "Ti": 1.81}, "method": "Learned potentials made this structure. NEP89 quenched the two films, and PET-MAD relaxed them, and then, with every mass set to 25 u, melted the middle of the stack at 5000 K, held it at 3200 K for 4.5 ps, cooled it to 1400 K in 9 ps and then to 100 K, and relaxed it. r²SCAN at 500 eV (PAW, Γ point, dipole correction) then relaxed it for up to 12 steps, towards 0.12 eV/Å. Atoms tagged 0 stayed where the potentials put them, and those tagged 2 moved as one body. The undoped stacks' and crystalline oxides' values were calculated beforehand in the DFT code, with the same PAW files. A threshold shift is the vacuum step of a blank, which is the same stack with a layer of HfO₂, less this stack's.", "check_against_measurements": "This method missed its check: for six elements, differences between mean shifts were 0.32 V off, where 0.25 was allowed and predicting no change gives 0.44. That supports a large change's direction, and not its size. The other quantities are unchecked. Measured with Sr alone, in other stacks: the most negative of five caps of unknown dose (Kirsch et al., Applied Physics Letters, 2008), whose shifts were 0.25 to 0.6 V in size (Sivasubramani et al., VLSI Symposium 2007). Measured with Ti alone, in other stacks: about +0.25 V for 1 nm of its oxide (Maeng et al., Applied Physics Letters 96, 082905, 2010).", "limits": "There is no silicon channel, gate metal or fixed charge, and the layer was put at the interface by hand. The potentials have no explicit long-range electrostatics. PET-MAD's energies favour large dipoles more than r²SCAN's do, so it probably exaggerates differences between layers. The slab's free faces can set its gap. The melt's height is fixed by an assumed volume for each oxide, which the added thickness mostly repeats.", "note": "This is one small glass. Its step scatters from glass to glass by 0.6 to 1.2 V, depending on the layer, so only the mean of many is a prediction. A state's shares are as the DFT code divides it among the atoms, and another division would give other shares.", "zero_of_the_shifts": "The blank only adds HfO₂ to HfO₂, which should shift nothing, yet its vacuum step lies 0.26 ± 0.05 V from that of the stack with no layer, for an unknown cause. So the zero of these shifts is unsure by about that much, and those from the blank were mostly more negative than the measured ones.", "threshold_shift_of_all_cells_V": {"mean": -0.927, "standard_error": 0.08, "cells": 128, "mean_from_the_stack_with_no_layer": -0.662}, "r2SCAN": {"vacuum_step_hafnia_less_silica_eV": -1.37, "slab_gap_eV": 2.987, "highest_filled_state_shares": {"O": 0.94, "Si": 0.04, "Hf": 0.0, "Sr": 0.01, "Ti": 0.0}, "lowest_empty_state_shares": {"O": 0.19, "Si": 0.0, "Hf": 0.04, "Sr": 0.0, "Ti": 0.76}, "threshold_shift_V": 0.363, "largest_force_left_eV_per_angstrom": 0.082, "dopants": {"Sr": {"effective_coordination_number": 5.91, "oxygen_bond_angstrom": 2.573, "share_of_its_oxygens_on_Si": 0.58, "share_of_its_oxygens_on_Hf": 0.61}, "Ti": {"effective_coordination_number": 4.56, "oxygen_bond_angstrom": 1.901, "share_of_its_oxygens_on_Si": 0.1, "share_of_its_oxygens_on_Hf": 0.8}}, "Si_O_Si_bridges": 41, "oxygens_on_one_Si": 14, "O_O_bonds": 0}, "structure_from_the_learned_potentials": {"cell_angstrom": [10.5, 10.5, 29.0], "elements": "O Si O Si O O O O O O Si O Si O O O O Si O Si O O O Si O O Si O O O O Si Si Si O O Si O Si O O O O O O O Si Si Si O Si O Si Si O Si O O O O Si O Si Si O O O O O O Si O O Hf O O Hf Hf Hf Hf O Hf O O Hf O Hf Hf Hf Hf O Hf O O O Hf O O Hf Hf O O O O O O O O O O O Hf Hf O O O O O Hf O Hf Hf O Hf Hf O O O Hf O O O O O O O Hf O O O O O O O O O Sr O Sr O O Ti O Ti O O O Sr O Sr Sr Sr", "tags": "011100111010010010100100011001100000111000110001110100000111101111111011211212222112122221111221122112222122121211212221211211122221121111121211111111111111111111", "positions_angstrom": [[3.092, 1.121, 7.572], [3.503, 9.52, 13.488], [5.315, 5.446, 9.85], [6.931, 9.055, 11.115], [2.183, 6.984, 5.78], [3.866, 6.94, 7.821], [1.46, 2.168, 9.558], [0.144, 6.241, 10.555], [7.38, 0.228, 14.625], [9.058, 6.115, 8.49], [5.759, 7.51, 13.238], [5.565, 9.463, 7.413], [1.804, 0.98, 8.537], [0.704, 4.439, 8.836], [3.583, 2.873, 5.758], [0.832, 9.074, 6.419], [9.47, 3.363, 10.348], [8.568, 6.41, 6.979], [2.154, 10.278, 9.551], [7.041, 9.083, 7.975], [3.903, 4.361, 8.055], [2.649, 9.116, 14.847], [1.005, 6.893, 8.092], [4.42, 4.039, 6.54], [9.868, 6.897, 6.09], [6.644, 7.615, 11.893], [9.12, 0.462, 11.444], [9.535, 0.22, 5.411], [8.294, 2.97, 8.04], [1.095, 3.787, 11.59], [5.825, 10.119, 11.403], [8.001, 0.454, 5.944], [0.483, 0.132, 6.146], [3.167, 1.306, 5.966], [6.786, 10.088, 5.206], [8.024, 4.979, 6.357], [1.618, 6.742, 11.126], [4.51, 3.37, 11.4], [5.735, 4.157, 10.8], [7.524, 7.674, 7.221], [7.779, 2.079, 5.765], [0.487, 0.898, 7.592], [7.125, 8.758, 9.526], [2.97, 4.895, 15.34], [7.997, 10.326, 7.473], [5.934, 3.531, 6.747], [3.774, 6.914, 6.177], [8.229, 2.615, 9.6], [0.643, 3.423, 10.12], [4.295, 8.181, 13.028], [7.532, 3.424, 6.689], [6.543, 7.968, 14.552], [3.947, 5.738, 8.928], [5.308, 9.598, 5.816], [4.627, 8.132, 5.465], [0.841, 7.464, 6.568], [4.285, 0.281, 5.399], [8.474, 1.075, 10.062], [8.429, 9.514, 11.684], [1.443, 8.324, 10.909], [1.614, 9.898, 11.02], [4.343, 5.45, 5.712], [0.075, 5.914, 8.976], [6.181, 4.58, 13.732], [6.779, 3.13, 10.066], [4.457, 0.161, 14.083], [1.642, 6.47, 12.695], [2.818, 6.082, 10.142], [0.217, 0.167, 11.353], [1.712, 0.873, 5.334], [9.176, 6.761, 16.637], [8.777, 1.53, 12.642], [3.762, 3.201, 21.788], [7.11, 9.32, 15.92], [5.343, 2.031, 19.257], [8.963, 8.448, 23.742], [9.7, 7.084, 19.877], [10.26, 3.196, 23.37], [2.348, 8.449, 22.27], [5.012, 3.197, 23.372], [6.483, 10.197, 21.98], [6.767, 1.645, 17.907], [5.133, 3.454, 14.233], [9.012, 6.696, 21.784], [8.917, 10.192, 19.559], [8.962, 1.45, 23.742], [10.259, 6.696, 23.37], [10.261, 10.196, 23.371], [7.596, 1.447, 22.267], [3.965, 3.435, 16.036], [7.825, 5.08, 20.098], [3.784, 3.066, 19.69], [4.911, 4.825, 19.82], [9.012, 10.196, 21.785], [3.714, 8.45, 23.746], [8.729, 3.998, 16.184], [0.1, 8.829, 19.835], [3.713, 4.953, 23.746], [2.347, 4.95, 22.271], [3.645, 6.617, 19.643], [8.888, 8.249, 16.093], [0.904, 4.947, 23.792], [3.713, 1.45, 23.745], [8.963, 4.948, 23.743], [1.234, 6.699, 21.981], [9.832, 5.804, 15.51], [9.013, 3.197, 21.784], [6.156, 8.446, 23.79], [8.101, 1.574, 19.951], [6.485, 3.196, 21.982], [10.201, 0.17, 14.978], [5.011, 10.196, 23.371], [3.828, 0.146, 16.09], [9.875, 3.024, 14.812], [6.155, 1.446, 23.793], [5.228, 9.249, 16.534], [1.234, 3.197, 21.983], [1.234, 10.199, 21.982], [7.598, 4.947, 22.267], [7.651, 10.289, 17.906], [2.346, 1.448, 22.271], [6.338, 5.357, 18.498], [7.844, 5.939, 17.12], [7.596, 8.447, 22.267], [1.78, 10.156, 19.433], [10.466, 5.067, 19.915], [2.678, 8.387, 20.113], [3.762, 10.198, 21.787], [5.01, 6.696, 23.37], [6.483, 6.696, 21.98], [3.763, 6.7, 21.786], [8.194, 2.012, 16.305], [8.075, 8.317, 20.054], [0.905, 8.447, 23.794], [5.291, 4.605, 17.02], [2.488, 1.442, 20.154], [9.047, 3.56, 19.606], [2.441, 4.881, 20.144], [2.809, 1.844, 15.595], [0.905, 1.446, 23.794], [2.36, 6.295, 18.061], [6.155, 4.946, 23.792], [5.183, 7.02, 18.472], [2.488, 10.296, 17.624], [5.236, 1.567, 16.627], [7.533, 4.503, 14.581], [5.852, 1.5, 12.67], [2.58, 10.142, 12.299], [4.087, 6.917, 16.131], [2.604, 3.464, 17.997], [0.045, 0.646, 18.896], [8.95, 1.293, 14.594], [10.126, 6.803, 17.948], [1.352, 4.858, 18.526], [5.312, 5.968, 13.656], [10.232, 3.756, 17.809], [7.602, 3.543, 18.124], [2.944, 4.42, 12.939], [6.721, 4.463, 12.16], [9.504, 4.355, 12.738], [0.36, 8.348, 14.317], [0.768, 1.688, 16.757]]}, "structure_after_r2SCAN": {"cell_angstrom": [10.5, 10.5, 29.0], "elements": "O Si O Si O O O O O O Si O Si O O O O Si O Si O O O Si O O Si O O O O Si Si Si O O Si O Si O O O O O O O Si Si Si O Si O Si Si O Si O O O O Si O Si Si O O O O O O Si O O Hf O O Hf Hf Hf Hf O Hf O O Hf O Hf Hf Hf Hf O Hf O O O Hf O O Hf Hf O O O O O O O O O O O Hf Hf O O O O O Hf O Hf Hf O Hf Hf O O O Hf O O O O O O O Hf O O O O O O O O O Sr O Sr O O Ti O Ti O O O Sr O Sr Sr Sr", "tags": "011100111010010010100100011001100000111000110001110100000111101111111011211212222112122221111221122112222122121211212221211211122221121111121211111111111111111111", "positions_angstrom": [[3.092, 1.121, 7.572], [3.692, 9.788, 13.412], [5.361, 5.5, 9.777], [7.05, 9.187, 11.092], [2.183, 6.984, 5.78], [3.866, 6.94, 7.821], [1.458, 2.153, 9.568], [0.186, 6.334, 10.535], [7.579, 0.68, 14.627], [9.058, 6.115, 8.49], [5.94, 7.774, 13.231], [5.565, 9.463, 7.413], [1.804, 0.98, 8.537], [0.751, 4.467, 8.824], [3.583, 2.873, 5.758], [0.832, 9.074, 6.419], [9.506, 3.472, 10.327], [8.568, 6.41, 6.979], [2.136, 10.22, 9.494], [7.041, 9.083, 7.975], [3.903, 4.361, 8.055], [2.824, 9.454, 14.772], [1.005, 6.893, 8.092], [4.42, 4.039, 6.54], [9.868, 6.897, 6.09], [6.767, 7.754, 11.856], [9.249, 0.546, 11.407], [9.535, 0.22, 5.411], [8.294, 2.97, 8.04], [1.165, 3.828, 11.536], [5.984, 10.282, 11.406], [8.001, 0.454, 5.944], [0.483, 0.132, 6.146], [3.167, 1.306, 5.966], [6.786, 10.088, 5.206], [8.024, 4.979, 6.357], [1.69, 6.721, 11.151], [4.59, 3.494, 11.427], [5.8, 4.27, 10.781], [7.524, 7.674, 7.221], [7.779, 2.079, 5.765], [0.487, 0.898, 7.592], [7.186, 8.814, 9.523], [3.213, 5.26, 15.255], [7.997, 10.326, 7.473], [5.934, 3.531, 6.747], [3.774, 6.914, 6.177], [8.283, 2.678, 9.612], [0.666, 3.443, 10.098], [4.443, 8.393, 13.053], [7.532, 3.424, 6.689], [6.736, 8.394, 14.463], [3.947, 5.738, 8.928], [5.308, 9.598, 5.816], [4.627, 8.132, 5.465], [0.841, 7.464, 6.568], [4.285, 0.281, 5.399], [8.623, 1.134, 10.013], [8.558, 9.6, 11.659], [1.588, 8.341, 11.142], [1.724, 9.926, 11.014], [4.343, 5.45, 5.712], [0.081, 5.926, 8.97], [6.398, 4.866, 13.647], [6.83, 3.15, 10.128], [4.642, 0.464, 13.936], [1.638, 6.306, 12.684], [2.848, 6.104, 10.13], [0.336, 0.179, 11.405], [1.712, 0.873, 5.334], [9.44, 7.227, 16.395], [8.919, 1.654, 12.549], [4.162, 3.752, 21.586], [7.33, 9.73, 15.844], [5.741, 2.598, 19.143], [9.363, 8.999, 23.541], [10.037, 7.593, 19.648], [10.66, 3.748, 23.169], [2.748, 9.0, 22.068], [5.412, 3.748, 23.171], [6.883, 10.748, 21.779], [7.085, 2.135, 17.747], [5.404, 3.722, 14.189], [9.412, 7.247, 21.583], [9.262, 10.716, 19.381], [9.363, 2.001, 23.541], [10.66, 7.247, 23.169], [10.661, 10.747, 23.17], [7.997, 1.998, 22.065], [4.249, 3.853, 15.977], [8.23, 5.647, 19.876], [4.166, 3.609, 19.523], [5.278, 5.387, 19.684], [9.412, 10.747, 21.584], [4.114, 9.001, 23.544], [9.033, 4.451, 16.013], [0.45, 9.34, 19.608], [4.113, 5.505, 23.545], [2.747, 5.501, 22.069], [4.002, 7.161, 19.441], [9.146, 8.713, 15.854], [1.304, 5.498, 23.591], [4.113, 2.001, 23.544], [9.363, 5.5, 23.542], [1.635, 7.25, 21.78], [10.089, 6.275, 15.256], [9.414, 3.748, 21.583], [6.556, 8.997, 23.589], [8.465, 2.105, 19.765], [6.885, 3.748, 21.78], [10.454, 0.602, 14.856], [5.411, 10.747, 23.17], [4.096, 0.589, 15.947], [10.169, 3.43, 14.63], [6.556, 1.998, 23.592], [5.438, 9.68, 16.428], [1.634, 3.748, 21.782], [1.634, 10.75, 21.781], [7.998, 5.498, 22.066], [7.942, 10.769, 17.757], [2.747, 2.0, 22.069], [6.671, 5.847, 18.322], [8.121, 6.401, 16.875], [7.997, 8.999, 22.066], [2.109, 10.698, 19.276], [10.849, 5.591, 19.699], [3.053, 8.936, 19.913], [4.162, 10.75, 21.585], [5.411, 7.248, 23.169], [6.884, 7.248, 21.778], [4.163, 7.251, 21.585], [8.514, 2.48, 16.179], [8.431, 8.844, 19.862], [1.305, 8.999, 23.593], [5.608, 4.989, 16.927], [2.869, 1.986, 19.963], [9.408, 4.079, 19.396], [2.818, 5.416, 19.948], [3.091, 2.296, 15.355], [1.305, 1.998, 23.593], [2.674, 6.812, 17.882], [6.556, 5.497, 23.591], [5.519, 7.512, 18.241], [2.745, 10.82, 17.453], [5.479, 1.977, 16.559], [7.812, 4.83, 14.405], [6.145, 1.731, 12.606], [2.757, 10.333, 12.194], [4.252, 7.354, 15.906], [2.95, 3.927, 17.84], [0.38, 1.198, 18.743], [9.199, 1.712, 14.467], [10.38, 7.317, 17.707], [1.719, 5.342, 18.336], [5.575, 6.264, 13.74], [10.575, 4.254, 17.608], [7.947, 4.044, 17.949], [2.932, 4.169, 13.042], [6.8, 4.732, 12.052], [9.836, 4.977, 12.679], [0.541, 8.792, 14.111], [1.055, 2.141, 16.561]]}, "run_times": ["melt and quench of 2 cells with the learned potential PET-MAD, 64 runs (162 atoms): 2,042 to 5,028 s each on 4 vCPUs (AMD EPYC, Intel Xeon).", "r²SCAN relaxation, 128 runs (162 atoms): 118 to 1,230 s each on 16 vCPUs (AMD EPYC, Intel Xeon).", "HSE06 single point, 4 runs (162 atoms): 370 to 527 s each on 16 vCPUs (AMD EPYC)."]}